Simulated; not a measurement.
{"property": "how strain changes a hop's barrier", "host": "zinc-blende ZnSe", "formula": "ZnSe", "defect": "an interstitial F", "symbol": "F_i", "method": "Plane-wave PAW DFT, in a supercell of 256 sites with one k-point away from Γ, Gaussian smearing of 0.01 eV and no symmetry, at 0 K and without vibrations, dispersion or spin–orbit coupling. The starts are the lowest form and the highest saddle of the lowest path for long-range travel that a search with elastic bands had found in r²SCAN, without strain and with an older build. r²SCAN relaxed the atoms to 0.005 eV/Å without strain, and to 0.01 at each strain of the series. The saddle, to twice those forces, came from a minimum-mode search that tested its curvature and order once but not its ends, and was mostly followed by relaxations across that mode and our own Newton steps along it. HSE06 and PBEsol each moved the atoms again, without strain. Each method has its own lattice and elastic constants, and its cutoff's middle is 570 eV in r²SCAN, 510 eV in HSE06 and 510 eV in PBEsol. Each relaxed cell was searched for lower electronic states. A strained one starts from the unstrained structure and magnetic order, so another form may come lower under strain. Dipoles come from the stress less the perfect supercell's, averaged over the defect's own symmetry. Charged formation energies have Kumagai and Oba's correction, with r²SCAN's static permittivity and its slope in the strain. Their dipoles take the band edge's own slope, in place of the program's estimated offset. A barrier is a plain difference of energies.", "known_error": "This kind missed its check against measurements. The main methods missed five measured migration volumes, all small, by 93% of their mean size on average. Only one was in a host with a gap, germanium, where r²SCAN has the right sign but over twice the size. No saddle's anisotropy was checked. A migration volume can depend on the supercell's size, mostly in oxides and Ge. In r²SCAN a larger supercell changed 13 of 77 migration volumes by over 10% and 0.5 Å³, with a median of 19% among those. Ten of them were among the 32 in oxides, and two among the five in Ge.", "definitions": "Strain and stress are positive in tension. The conventional cell's a lies along x and its b in the plane of x and y, and tensors are listed as xx, yy, zz, yz, xz and xy. The elastic dipole is minus the formation energy's slope in the strain, with the atoms' chemical potentials fixed. The relaxation volume is that energy's slope in the pressure, where 1 Å³ is 6.24 meV/GPa. It's the crystal's change of volume at a fixed number of sites. An atom's listed neighbours are only its nearest, and may leave out bonds that are over about a tenth longer. A charged defect's values depend on where its electrons go, and have the Fermi level tied to the valence band's top unless they name the conduction band. Where a strain splits either edge, dipoles and slopes take its mean. The barrier is the saddle's energy over the lowest form's, which needn't lie beside it, and leaves out the defect's formation. The migration dipole is the saddle's less the mean over the lowest form's orientations, and a positive migration volume means that pressure raises the barrier. Under biaxial strain the crystal is a film on the named plane with a free face, and under uniaxial stress a bar along the named direction with free sides, both by linear elasticity. Slopes are for the printed orientation under each equivalent plane or direction. The series takes at each sign the one that lowers the energy most, as if the defect could turn, and does so for the form and the saddle separately, so it gives the easiest copy of this hop, which needn't be enough for long-range travel. The barrier's slopes hold only while a strain splits the lowest form's orientations by less than kT.", "notes": ["This charge needn't be the stable one at a given Fermi level."], "host_crystal": {"space_group": "F-43m", "a_b_c_Å": {"r²SCAN": [5.667, 5.667, 5.667], "HSE06": [5.701, 5.701, 5.701], "PBEsol": [5.634, 5.634, 5.634]}, "volume_per_atom_Å3": {"r²SCAN": 22.74, "HSE06": 23.16, "PBEsol": 22.35}, "bulk_modulus_GPa": {"r²SCAN": 65, "HSE06": 62, "PBEsol": 65}, "elastic_constants_in_r²SCAN_GPa": {"C11": 90, "C12": 53, "C44": 41}, "band_gap_eV": {"r²SCAN": 1.88, "HSE06": 2.34, "PBEsol": 1.24}, "gap_under_pressure_meV_per_GPa": {"r²SCAN": 65.7, "HSE06": 72.2, "PBEsol": 61.0}}, "lowest_form": {"charge": -1, "net_spin_μB": 0, "structure_in_r²SCAN": {"point_group_within_0.04_Å": "-43m", "in_words": "One F lies between the sites, with 4 Zn at 2.22 Å.", "nearest_atoms_Å": ["F 0.00 0.00 0.00", "Zn -1.28 -1.28 1.28", "Zn 1.28 1.28 1.28", "Zn 1.28 -1.28 -1.28", "Zn -1.28 1.28 -1.28"]}, "Bader_charges_and_volumes_in_r²SCAN": "F -0.83 e and 11.2 Å³; the perfect host's Se -0.84 e and 30.9 Å³; the perfect host's Zn +0.84 e and 14.6 Å³", "elastic_dipole_eV": {"r²SCAN": [2.1, 2.1, 2.1, 0.0, 0.0, 0.0], "HSE06": [2.1, 2.1, 2.1, 0.0, 0.0, 0.0], "PBEsol": [1.8, 1.8, 1.8, 0.0, 0.0, 0.0]}, "relaxation_volume_Å3": {"r²SCAN": 5.1, "HSE06": 5.3, "PBEsol": 4.5}, "relaxation_volume_with_the_Fermi_level_at_the_conduction_band_Å3": {"r²SCAN": -5.4, "HSE06": -6.3, "PBEsol": -5.2}}, "saddle": {"charge": -1, "net_spin_μB": 0, "structure_in_r²SCAN": {"point_group_within_0.04_Å": "mm2", "in_words": "One F lies between the sites, with 1 Zn at 2.00 Å. The host's other largest moves are Se by 0.40 Å, Se by 0.40 Å and Zn by 0.35 Å.", "nearest_atoms_Å": ["F 0.00 0.00 0.00", "Zn 0.00 0.00 -2.00", "Se 1.68 1.68 -1.07", "Se -1.68 -1.68 -1.07"]}, "Bader_charges_and_volumes_in_r²SCAN": "F -0.83 e and 12.2 Å³", "elastic_dipole_eV": {"r²SCAN": [2.4, 2.4, -0.3, 0.0, 0.0, 4.4], "HSE06": [2.5, 2.5, -0.4, 0.0, 0.0, 4.3], "PBEsol": [2.0, 2.0, -0.5, 0.0, 0.0, 3.9]}, "relaxation_volume_Å3": {"r²SCAN": 3.7, "HSE06": 4.0, "PBEsol": 2.9}, "relaxation_volume_with_the_Fermi_level_at_the_conduction_band_Å3": {"r²SCAN": -6.9, "HSE06": -7.5, "PBEsol": -6.9}}, "hop": {"largest_moves_between_its_ends": "F by (-2.8, 2.8, 0.0) Å", "barrier_eV": {"r²SCAN": 1.25, "HSE06": 1.2, "PBEsol": 1.08}, "migration_dipole_eV": {"r²SCAN": [0.3, 0.3, -2.4, 0.0, 0.0, 4.4], "HSE06": [0.5, 0.5, -2.4, 0.0, 0.0, 4.3], "PBEsol": [0.1, 0.1, -2.3, 0.0, 0.0, 3.9]}, "migration_volume_Å3": {"r²SCAN": -1.4, "HSE06": -1.3, "PBEsol": -1.7}, "slopes_of_the_barrier": {"meV_per_%_of_biaxial_strain": {"(0 0 1)": {"r²SCAN": -35, "HSE06": -37, "PBEsol": -31}, "(0 1 0), (1 0 0)": {"r²SCAN": 25, "HSE06": 25, "PBEsol": 24}}, "meV_per_%_of_strain_under_uniaxial_stress": {"[1 1 0]": {"r²SCAN": -61, "HSE06": -62, "PBEsol": -54}, "[1 -1 0]": {"r²SCAN": 26, "HSE06": 24, "PBEsol": 23}, "[1 0 -1], [0 1 1], [0 1 -1], [1 0 1]": {"r²SCAN": 13, "HSE06": 12, "PBEsol": 12}}}, "classical_rates_with_an_assumed_prefactor_of_1e13_per_s": {"at_400_°C": {"log10_of_hops_per_s": {"r²SCAN": 3.6, "HSE06": 4.0, "PBEsol": 4.9}, "factor_at_1_GPa_of_pressure": {"r²SCAN": 1.2, "HSE06": 1.1, "PBEsol": 1.2}, "range_of_the_methods_in_decades": 1.3}}}, "agreement_of_the_methods": "Each of the defect's volumes and slopes has 3 methods. Of the 10 that aren't close to zero, they agree on every sign, and their range is a median 13% of the largest size.", "series_in_r²SCAN": {"hydrostatic_pressure": {"volume_change_%": [-1.5, 0.0, 1.5], "pressure_GPa": [1.02, 0.0, -0.95], "lowest_form": {"mean_distance_from_F_to_its_4_nearest_Zn_Å": [2.214, 2.219, 2.224]}, "saddle": {"mean_distance_from_F_to_its_1_nearest_Zn_Å": [2.003, 1.998, 1.993]}, "barrier_eV": [1.245, 1.255, 1.263]}, "biaxial_strain_on_(0 0 1)_unless_another_is_named": {"strain_%": [-2.0, -1.0, 0.0, 1.0, 2.0], "stress_GPa": [-1.73, -0.84, 0.0, 0.78, 1.52], "volume_change_per_unit_strain": 0.83, "lowest_form": {"mean_distance_from_F_to_its_4_nearest_Zn_Å": [2.213, 2.216, 2.219, 2.222, 2.226]}, "saddle": {"plane": ["(0 1 0)", "(0 1 0)", null, "(0 0 1)", "(0 0 1)"], "mean_distance_from_F_to_its_1_nearest_Zn_Å": [1.986, 1.989, 1.998, 1.974, 1.956]}, "barrier_eV": [1.174, 1.222, 1.255, 1.214, 1.164]}, "uniaxial_stress_along_[1 1 0]_unless_another_is_named": {"strain_%": [-1.0, 0.0, 1.0], "stress_GPa": [-0.83, 0.0, 0.8], "volume_change_per_unit_strain": 0.42, "lowest_form": {"mean_distance_from_F_to_its_4_nearest_Zn_Å": [2.218, 2.219, 2.221]}, "saddle": {"direction": ["[1 -1 0]", null, "[1 1 0]"], "mean_distance_from_F_to_its_1_nearest_Zn_Å": [1.997, 1.998, 1.972]}, "barrier_eV": [1.228, 1.255, 1.192]}}, "run_times": ["r²SCAN relaxation and search for lower states of the perfect supercell, in the DFT code (256 atoms): 510 s on 32 vCPUs (Intel Xeon).", "r²SCAN relaxation and search for lower states, in the DFT code (257 atoms): 784 s on 32 vCPUs (AMD EPYC 9755).", "r²SCAN relaxations and searches for lower states under strain of the perfect supercell, in the DFT code, 5 runs (256 atoms): 1,043 to 2,419 s each on 32 vCPUs (AMD EPYC, AMD EPYC 9755, Intel Xeon).", "r²SCAN relaxations and searches for lower states under strain, in the DFT code (257 atoms): 5,529 s on 32 vCPUs (AMD EPYC 9755).", "r²SCAN saddle search and search for lower states, in the DFT code (257 atoms): 3,614 s on 32 vCPUs (AMD EPYC 9755).", "r²SCAN saddle searches and searches for lower states under strain, in the DFT code (257 atoms): 5,972 s on 32 vCPUs (AMD EPYC 9755).", "HSE06 relaxation and search for lower states of the perfect supercell, in the DFT code (256 atoms): 128 s on one H200.", "HSE06 relaxation and search for lower states, in the DFT code (257 atoms): 147 s on one H100.", "HSE06 saddle search and search for lower states, in the DFT code (257 atoms): 141 s on one H100.", "PBEsol relaxation and search for lower states of the perfect supercell, in the DFT code (256 atoms): 386 s on 32 vCPUs (Intel Xeon).", "PBEsol relaxation and search for lower states, in the DFT code (257 atoms): 581 s on 32 vCPUs (Intel Xeon 6975P-C).", "PBEsol saddle search and search for lower states, in the DFT code (257 atoms): 565 s on 32 vCPUs (Intel Xeon 6975P-C)."]}